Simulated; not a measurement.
{"material": "amorphous SiO₂/largely crystalline HfO₂ with an oxide layer of 50% Ba and 50% In", "family": "dipole layers between amorphous silica and largely crystalline hafnia", "design": {"dopant": "In", "codopant": "Ba", "share": 50}, "added_cations_1e14_per_cm2": {"Ba": 3.63, "In": 3.63}, "method": "Learned potentials made this structure. NEP89 quenched the two films, and PET-MAD relaxed them, and then, with every mass set to 25 u, melted the middle of the stack at 5000 K, held it at 3200 K for 4.5 ps, cooled it to 1400 K in 9 ps and then to 100 K, and relaxed it. r²SCAN at 500 eV (PAW, Γ point, dipole correction) then relaxed it for up to 12 steps, towards 0.12 eV/Å. Atoms tagged 0 stayed where the potentials put them, and those tagged 2 moved as one body. The undoped stacks' and crystalline oxides' values were calculated beforehand in the DFT code, with the same PAW files. A threshold shift is the vacuum step of a blank, which is the same stack with a layer of HfO₂, less this stack's.", "check_against_measurements": "This method missed its check: for six elements, differences between mean shifts were 0.32 V off, where 0.25 was allowed and predicting no change gives 0.44. That supports a large change's direction, and not its size. The other quantities are unchecked. No measured shift was compared for Ba. No measured shift was compared for In.", "limits": "There is no silicon channel, gate metal or fixed charge, and the layer was put at the interface by hand. The potentials have no explicit long-range electrostatics. PET-MAD's energies favour large dipoles more than r²SCAN's do, so it probably exaggerates differences between layers. The slab's free faces can set its gap. The melt's height is fixed by an assumed volume for each oxide, which the added thickness mostly repeats.", "note": "This is one small glass. Its step scatters from glass to glass by 0.6 to 1.2 V, depending on the layer, so only the mean of many is a prediction. A state's shares are as the DFT code divides it among the atoms, and another division would give other shares.", "zero_of_the_shifts": "The blank only adds HfO₂ to HfO₂, which should shift nothing, yet its vacuum step lies 0.26 ± 0.05 V from that of the stack with no layer, for an unknown cause. So the zero of these shifts is unsure by about that much, and those from the blank were mostly more negative than the measured ones.", "threshold_shift_of_all_cells_V": {"mean": -0.942, "standard_error": 0.076, "cells": 127, "mean_from_the_stack_with_no_layer": -0.672}, "r2SCAN": {"vacuum_step_hafnia_less_silica_eV": 0.259, "slab_gap_eV": 3.09, "highest_filled_state_shares": {"O": 0.95, "Si": 0.0, "Hf": 0.04, "In": 0.0, "Ba": 0.0}, "lowest_empty_state_shares": {"O": 0.58, "Si": 0.03, "Hf": 0.02, "In": 0.29, "Ba": 0.07}, "threshold_shift_V": -1.525, "largest_force_left_eV_per_angstrom": 0.451, "dopants": {"Ba": {"effective_coordination_number": 4.75, "oxygen_bond_angstrom": 2.689, "share_of_its_oxygens_on_Si": 0.38, "share_of_its_oxygens_on_Hf": 0.56}, "In": {"effective_coordination_number": 4.6, "oxygen_bond_angstrom": 2.105, "share_of_its_oxygens_on_Si": 0.29, "share_of_its_oxygens_on_Hf": 0.57}}, "Si_O_Si_bridges": 45, "oxygens_on_one_Si": 6, "O_O_bonds": 0}, "structure_from_the_learned_potentials": {"cell_angstrom": [10.5, 10.5, 29.0], "elements": "O O Si O O O O O O Si Si O Si Si Si O O O Si O O O Si O O O Si Si O O Si O O O Si O Si O O Si O O O O O Si O Si O Si Si O O Si Si Si O O O O O Si O O O O Si Si O O O O Hf O O Hf Hf O O Hf O O O Hf O O O O O O O O O Hf O O O Hf Hf O O Hf O Hf O O Hf O Hf O Hf O O O Hf O Hf Hf O O O O O Hf Hf O Hf Hf Hf Hf O O O O O O Hf O O O O Hf O O O O In O Ba Ba In O In O O O Ba O Ba O In O", "tags": "011110111000001011111011111000010110111000100010011000110110111011010101211221211111222112112222112221111222212121111222221121121111112211222222111111111111111111", "positions_angstrom": [[4.499, 5.243, 7.924], [2.446, 0.339, 11.384], [4.584, 3.172, 12.8], [7.647, 10.005, 13.595], [4.872, 4.774, 12.854], [5.368, 9.921, 7.754], [9.138, 5.239, 13.625], [0.625, 9.792, 9.812], [9.948, 3.054, 9.481], [0.792, 3.009, 8.575], [7.914, 2.068, 6.3], [8.447, 5.785, 8.434], [2.76, 0.124, 5.56], [0.438, 2.083, 5.79], [9.308, 6.697, 9.516], [2.792, 8.955, 5.146], [0.43, 6.517, 9.62], [4.535, 7.393, 12.883], [2.133, 1.966, 11.244], [8.798, 6.359, 11.027], [9.071, 8.28, 9.067], [0.823, 3.657, 5.405], [5.403, 6.223, 12.234], [5.798, 1.111, 9.763], [8.952, 0.602, 9.524], [7.525, 2.935, 10.029], [10.139, 1.488, 12.96], [3.788, 9.513, 7.948], [1.086, 4.467, 7.856], [6.609, 2.054, 5.295], [2.963, 7.455, 5.977], [5.372, 6.135, 10.577], [4.731, 3.863, 5.67], [4.954, 3.708, 9.884], [4.419, 5.23, 9.563], [4.02, 1.155, 5.141], [1.664, 6.447, 10.727], [2.07, 8.06, 11.106], [5.836, 2.417, 12.021], [8.201, 5.135, 6.977], [9.337, 1.757, 5.547], [6.716, 5.608, 6.408], [4.435, 2.473, 14.217], [8.079, 3.522, 7.004], [2.84, 0.066, 7.179], [6.01, 0.874, 8.17], [3.327, 2.839, 11.836], [5.057, 2.26, 5.828], [9.622, 5.495, 6.206], [8.89, 2.081, 10.219], [6.0, 2.614, 10.414], [3.342, 8.028, 7.454], [1.396, 0.926, 5.1], [5.08, 5.308, 6.395], [2.091, 9.532, 10.438], [8.614, 6.395, 12.641], [7.493, 1.018, 7.491], [9.875, 2.094, 14.438], [1.875, 2.457, 9.704], [1.676, 6.366, 5.994], [2.909, 5.668, 9.963], [8.942, 9.379, 12.952], [8.847, 9.329, 11.334], [4.261, 6.503, 5.597], [3.408, 9.57, 9.502], [9.01, 1.827, 11.829], [0.707, 5.04, 6.344], [9.504, 9.617, 9.898], [0.707, 1.94, 7.372], [10.272, 10.357, 13.229], [5.08, 1.998, 7.441], [8.904, 4.146, 16.379], [8.991, 4.826, 22.361], [3.802, 7.955, 18.197], [5.237, 10.109, 15.241], [3.739, 2.239, 23.467], [7.239, 2.24, 23.469], [0.427, 0.033, 18.276], [5.488, 6.188, 23.842], [1.969, 9.033, 18.476], [2.082, 10.313, 20.184], [1.97, 7.592, 19.94], [8.926, 7.676, 19.927], [8.952, 9.205, 18.368], [0.235, 8.963, 22.085], [8.992, 3.384, 23.891], [3.739, 8.962, 22.082], [1.798, 4.641, 15.369], [3.549, 2.673, 18.026], [3.743, 6.24, 21.883], [8.95, 5.129, 20.174], [0.183, 8.01, 18.18], [7.233, 8.961, 22.084], [8.984, 10.075, 22.368], [7.237, 6.242, 21.883], [8.984, 0.94, 23.841], [2.102, 1.577, 15.716], [3.741, 6.515, 19.761], [5.487, 10.078, 22.371], [7.243, 3.712, 22.075], [1.988, 3.382, 23.885], [0.213, 1.328, 19.778], [5.398, 2.374, 19.872], [0.161, 6.581, 19.749], [8.972, 2.408, 19.94], [0.239, 6.243, 21.882], [5.492, 4.828, 22.36], [5.488, 0.943, 23.848], [0.236, 7.485, 23.471], [8.989, 10.376, 20.099], [3.737, 7.486, 23.471], [5.431, 10.345, 20.239], [8.983, 8.63, 23.896], [5.467, 5.114, 20.184], [8.996, 3.897, 18.419], [7.216, 2.688, 18.154], [7.252, 6.527, 19.756], [0.237, 2.239, 23.465], [1.987, 6.186, 23.838], [3.741, 3.71, 22.073], [1.987, 0.94, 23.838], [0.235, 0.991, 21.882], [5.281, 4.087, 16.393], [7.207, 1.326, 19.735], [7.234, 7.486, 23.472], [7.173, 5.218, 18.227], [1.912, 3.92, 18.684], [1.987, 10.074, 22.366], [5.503, 9.086, 18.638], [5.448, 3.904, 18.431], [1.9, 9.293, 16.29], [0.258, 2.694, 18.158], [1.982, 2.409, 20.068], [3.839, 10.459, 18.15], [3.745, 0.991, 21.884], [1.987, 8.629, 23.894], [3.688, 1.261, 19.733], [1.328, 5.829, 12.136], [7.234, 0.992, 21.885], [0.239, 3.712, 22.071], [5.484, 8.633, 23.9], [1.991, 4.826, 22.36], [8.988, 6.188, 23.84], [5.49, 3.386, 23.886], [1.976, 5.109, 20.29], [0.269, 5.192, 18.312], [10.35, 4.1, 14.952], [7.199, 7.962, 18.061], [2.132, 7.002, 14.122], [7.251, 1.206, 15.746], [0.423, 0.431, 16.145], [0.936, 2.181, 12.303], [3.392, 3.348, 15.826], [5.524, 7.648, 20.047], [9.215, 7.795, 13.323], [7.077, 10.478, 18.238], [7.047, 5.843, 15.728], [3.611, 5.145, 18.311], [5.328, 9.921, 12.703], [9.122, 10.059, 16.468], [3.514, 0.1, 16.027], [6.955, 6.414, 12.797]]}, "structure_after_r2SCAN": {"cell_angstrom": [10.5, 10.5, 29.0], "elements": "O O Si O O O O O O Si Si O Si Si Si O O O Si O O O Si O O O Si Si O O Si O O O Si O Si O O Si O O O O O Si O Si O Si Si O O Si Si Si O O O O O Si O O O O Si Si O O O O Hf O O Hf Hf O O Hf O O O Hf O O O O O O O O O Hf O O O Hf Hf O O Hf O Hf O O Hf O Hf O Hf O O O Hf O Hf Hf O O O O O Hf Hf O Hf Hf Hf Hf O O O O O O Hf O O O O Hf O O O O In O Ba Ba In O In O O O Ba O Ba O In O", "tags": "011110111000001011111011111000010110111000100010011000110110111011010101211221211111222112112222112221111222212121111222221121121111112211222222111111111111111111", "positions_angstrom": [[4.499, 5.243, 7.924], [2.234, 0.285, 11.351], [4.495, 3.106, 12.729], [7.28, 10.061, 13.017], [4.684, 4.699, 12.711], [5.368, 9.921, 7.754], [9.302, 5.286, 13.211], [0.699, 9.787, 9.464], [9.909, 3.09, 9.417], [0.792, 3.009, 8.575], [7.914, 2.068, 6.3], [8.447, 5.785, 8.434], [2.76, 0.124, 5.56], [0.438, 2.083, 5.79], [9.267, 6.758, 9.478], [2.792, 8.955, 5.146], [0.353, 6.482, 9.734], [4.502, 7.3, 12.951], [1.978, 1.916, 11.224], [8.57, 6.572, 10.909], [9.095, 8.31, 8.907], [0.823, 3.657, 5.405], [5.283, 6.138, 12.182], [5.76, 1.09, 9.756], [8.985, 0.629, 9.424], [7.422, 2.949, 9.833], [9.855, 1.647, 12.843], [3.788, 9.513, 7.948], [1.086, 4.467, 7.856], [6.609, 2.054, 5.295], [2.963, 7.455, 5.977], [5.252, 6.151, 10.531], [4.731, 3.863, 5.67], [4.845, 3.682, 9.885], [4.324, 5.207, 9.547], [4.02, 1.155, 5.141], [1.647, 6.446, 10.786], [2.047, 8.077, 10.992], [5.795, 2.42, 11.977], [8.201, 5.135, 6.977], [9.337, 1.757, 5.547], [6.716, 5.608, 6.408], [4.342, 2.412, 14.16], [8.079, 3.522, 7.004], [2.84, 0.066, 7.179], [6.01, 0.874, 8.17], [3.219, 2.682, 11.844], [5.057, 2.26, 5.828], [9.622, 5.495, 6.206], [8.803, 2.12, 10.07], [5.94, 2.613, 10.367], [3.342, 8.028, 7.454], [1.396, 0.926, 5.1], [5.08, 5.308, 6.395], [2.041, 9.523, 10.312], [8.474, 6.442, 12.519], [7.493, 1.018, 7.491], [9.459, 2.313, 14.257], [1.842, 2.432, 9.685], [1.676, 6.366, 5.994], [2.811, 5.628, 9.919], [8.71, 9.447, 12.761], [9.197, 9.328, 11.221], [4.261, 6.503, 5.597], [3.452, 9.618, 9.511], [8.778, 1.901, 11.673], [0.707, 5.04, 6.344], [9.588, 9.644, 9.71], [0.707, 1.94, 7.372], [9.912, 10.531, 13.283], [5.08, 1.998, 7.441], [7.934, 4.562, 15.817], [8.162, 5.339, 21.758], [3.0, 8.407, 17.591], [4.686, 9.881, 15.179], [2.91, 2.752, 22.863], [6.41, 2.753, 22.865], [-0.24, 0.567, 17.625], [4.659, 6.701, 23.238], [1.195, 9.508, 17.969], [1.263, 10.831, 19.614], [1.186, 8.097, 19.413], [8.114, 8.149, 19.378], [8.126, 9.625, 17.834], [-0.594, 9.475, 21.482], [8.163, 3.896, 23.287], [2.91, 9.474, 21.479], [1.167, 4.701, 15.631], [2.844, 3.128, 17.478], [2.914, 6.753, 21.28], [8.141, 5.621, 19.594], [-0.596, 8.519, 17.687], [6.404, 9.473, 21.48], [8.154, 10.587, 21.765], [6.408, 6.754, 21.28], [8.155, 1.453, 23.238], [1.604, 1.722, 15.02], [2.933, 7.012, 19.184], [4.658, 10.591, 21.768], [6.414, 4.224, 21.472], [1.159, 3.894, 23.281], [-0.592, 1.829, 19.146], [4.586, 2.893, 19.336], [-0.632, 7.044, 19.168], [8.136, 2.893, 19.341], [-0.59, 6.755, 21.278], [4.662, 5.341, 21.756], [4.658, 1.456, 23.244], [-0.593, 7.998, 22.868], [8.228, 10.871, 19.494], [2.908, 7.999, 22.868], [4.635, 10.845, 19.606], [8.154, 9.142, 23.292], [4.632, 5.626, 19.598], [8.109, 4.376, 17.876], [6.344, 3.148, 17.556], [6.432, 7.034, 19.204], [-0.592, 2.751, 22.862], [1.158, 6.699, 23.234], [2.912, 4.223, 21.47], [1.158, 1.452, 23.235], [-0.594, 1.504, 21.279], [4.388, 4.768, 15.819], [6.366, 1.808, 19.155], [6.404, 7.998, 22.869], [6.347, 5.687, 17.703], [1.076, 4.446, 17.938], [1.158, 10.586, 21.763], [4.714, 9.574, 17.981], [4.628, 4.416, 17.87], [1.21, 9.49, 15.744], [-0.64, 3.198, 17.493], [1.153, 2.919, 19.349], [3.022, 10.924, 17.572], [2.916, 1.504, 21.281], [1.158, 9.142, 23.291], [2.88, 1.766, 19.149], [1.502, 5.91, 12.256], [6.405, 1.504, 21.282], [-0.59, 4.224, 21.468], [4.655, 9.145, 23.297], [1.162, 5.338, 21.756], [8.158, 6.701, 23.236], [4.661, 3.898, 23.283], [1.097, 5.602, 19.63], [-0.612, 5.713, 17.648], [9.756, 4.312, 14.977], [6.416, 8.402, 17.484], [2.112, 6.939, 14.488], [6.697, 1.574, 15.294], [-0.23, 0.577, 15.536], [0.71, 2.189, 12.165], [2.838, 3.421, 15.374], [4.712, 8.168, 19.425], [8.844, 7.89, 13.266], [6.327, 10.943, 17.655], [6.254, 6.636, 15.373], [2.798, 5.66, 17.733], [4.916, 9.814, 12.539], [8.404, 10.272, 15.91], [2.886, 0.202, 15.445], [6.842, 6.211, 12.71]]}, "run_times": ["melt and quench of 2 cells with the learned potential PET-MAD, 64 runs (162 atoms): 2,210 to 11,181 s each on 4 vCPUs (AMD EPYC, Intel Xeon).", "r²SCAN relaxation, 127 runs (162 atoms): 112 to 1,257 s each on 16 vCPUs (AMD EPYC, Intel Xeon).", "HSE06 single point, 4 runs (162 atoms): 539 to 985 s each on 16 vCPUs (AMD EPYC, Intel Xeon)."]}